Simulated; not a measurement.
{"formula": "Sn2WO5", "space_group": "P2_1/c", "property": "band gap under pressure", "method": {"name": "r²SCAN+rVV10, from cells of slightly less and more volume with the shape and atoms relaxed, at 0 K", "program": "dft", "known_error": "In our tests of r²SCAN on nine mostly stiff crystals without moments, the gap's dE/d ln V was on average 1.0 eV from the measured one and its dE/dP 7 meV per GPa, though a soft crystal's error per GPa can be many times that."}, "notes": ["The slopes leave out spin–orbit coupling, which can change them.", "The remaining notes are on the crystal's structure and ground state.", "The gap in r²SCAN+rVV10 is typically 20 to 30% too narrow, by our tests."], "values": {"gap_slope_with_pressure_meV_per_GPa": -69.2, "gap_slope_with_log_volume_eV": 2.05, "least_direct_gap_slope_with_log_volume_eV": 1.74, "hydrostatic_bulk_modulus_GPa": 29.6}, "structure": {"cell": {"a": 7.943, "b": 13.651, "c": 10.61, "beta": 114.41}, "sites": [["Sn", "4e", 0.059, 0.1501, 0.1083], ["Sn", "4e", 0.1931, 0.0982, 0.7984], ["Sn", "4e", 0.2601, 0.6476, 0.041], ["Sn", "4e", 0.4036, 0.6019, 0.7297], ["W", "4e", 0.2243, 0.168, 0.4626], ["W", "4e", 0.4317, 0.6736, 0.3954], ["O", "4e", 0.0161, 0.2157, 0.4862], ["O", "4e", 0.1479, 0.0587, 0.3755], ["O", "4e", 0.1756, 0.2372, 0.2921], ["O", "4e", 0.2212, 0.7193, 0.4167], ["O", "4e", 0.3082, 0.1134, 0.6507], ["O", "4e", 0.3119, 0.1809, 0.0617], ["O", "4e", 0.3516, 0.5633, 0.3046], ["O", "4e", 0.3741, 0.7419, 0.2206], ["O", "4e", 0.4825, 0.119, 0.9201], ["O", "4e", 0.4856, 0.1773, 0.5161]], "relaxed_in": "r²SCAN+rVV10", "starting_structure": "a calculated one from the Materials Project"}, "ground_state": {"method": "r²SCAN+rVV10", "program": "dft", "energy_above_hull_meV_per_atom": 29, "band_gap_eV": 2.21, "band_gap_with_spin_orbit_eV": 2.18, "magnetic_order": "none"}, "notes_on_the_results": {"notes": ["With 2% less and more volume (steps of 0.02 in ln V), and the shape and atoms relaxed, the pressure changes by +0.64 and −0.54 GPa, which is a bulk modulus of 29.6 GPa. Each 1% of volume changes a by 0.18%, b by 0.56% and c by 0.14%, and the angles too.", "The r²SCAN+rVV10 gap changes by −43 meV when squeezed and by +39 meV when stretched, so dE/d ln V is 2.05 eV and dE/dP is −69.2 meV per GPa.", "The least direct gap changes by −36 meV when squeezed and by +33 meV when stretched, so its dE/d ln V is 1.74 eV and its dE/dP is −58.9 meV per GPa."]}, "run_times": {"this_property": ["r²SCAN+rVV10 relaxation in a fixed cell, 9 runs (64 atoms, 40 k-points): from 84 s (5 steps) to 4.2 min (7 steps) on 16 vCPUs (AMD EPYC), summing to 22 min.", "r²SCAN+rVV10 single point with band energies, 3 runs (64 atoms, 12 k-points, bands at 29 k-points): 43 s to 2.2 min each on 16 vCPUs, summing to 3.8 min.", "Together these used 6.8 vCPU-hours."]}}